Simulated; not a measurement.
{"material": "rutile TiO₂ with 4 P for Ti and 1 Ti vacancy in 12 formula units, in the lowest arrangement found, stress-free", "wanted": "its energy against competing phases", "series": ["rutile TiO₂ with 4 M for Ti and 1 Ti vacancy in 12 formula units, in the lowest arrangement found, stress-free: M changes", "rutile TiO₂ with n times 4 P for Ti and 1 Ti vacancy, in the lowest arrangement found, stress-free: the share changes"], "method": "Plane-wave PAW DFT in VASP 6.6.1 (a patched build, r10 and r13), at 0 K and without spin, in a neutral periodic cell, Ti₇P₄O₂₄. It has a cutoff of 600 eV, mostly the GW potentials, a correction for Pulay stress, and 8 k-points, moved a quarter of a step off Γ. The learned potential PET-MAD relaxed all 174 distinct arrangements of the added and missing atoms. It then searched for distortions from 222 shaken starts, and PBEsol relaxed its lowest minimum. The arrangements had two searches, of which the second and longer favoured symmetric ones, and replaced the first only if PBEsol put it 3 meV per formula unit lower. As the cell repeats, its added P atoms form endless sheets of sites under 4.7 Å apart. Each functional relaxed the atoms and the lattice itself, and went on downhill wherever a vibration at Γ was unstable, alone or with a strain, whose stiffness was taken from the learned potential. So only distortions with this cell's period were tried. Each other phase has its own search and relaxations, in a cell and on a k-mesh of its own. The α-PbO₂-type cell had no test of its vibrations in DFT. For the α-PbO₂-type cell, each functional relaxed PBEsol's lowest form and at least one other, which PBEsol put within 20 meV per formula unit of its lowest, or within 5 meV for each 1% less volume, and which was over 2% denser or the first search's lowest. Each kept its own lowest that was still that phase. In r²SCAN+rVV10 and the LDA the kept form came from a start that PBEsol had put higher. The other functionals then relaxed each such form too, and took it if it was lower and still that phase. HSE06's energies are for the r²SCAN+rVV10 structures, as PBEsol's on a fine k-mesh plus the hybrid's change from it on a coarse one. For the α-PbO₂-type cell it has the lower of two: on the form that r²SCAN+rVV10 kept, and on that functional's relaxation of the one that PBEsol had chosen.", "definitions": "A formula unit is that of the undoped host, TiO₂, with its share of any added or missing atoms. Energies have no zero-point or thermal part, and no surfaces. A cell's framework is the bonds of the cations on Ti's sites, up to 1.3 times each one's mean length. The cell counts as its phase while it keeps most of the ideal framework's bonds, gains few others, and keeps roughly its shape, so it may be tilted, distorted, or rebuilt around a dopant. Coordinations are Hoppe's effective ones.", "known_errors": ["Against measurements, where the first method is judged by marks that were set beforehand.", "The enthalpy from undoped rutile to anatase, brookite and α-PbO₂-type TiO₂, in r²SCAN+rVV10, PBEsol, the LDA and HSE06: 3 changes are off by 169%, 287%, 240% and 305% of their mean size (mark 50%); the sign is right in 0, 0, 0 and 0 of 3 (mark 100%). That misses.", "Every method here puts undoped anatase, brookite and α-PbO₂-type TiO₂ below rutile, though all three are measured to lie above it.", "In four cases, finer k-meshes moved these energies by up to 1.5 meV per formula unit (6% of that difference), and HSE06's by up to 4 meV (1% of that one).", "A doped cell is one arrangement, and not an average over them. So the arrangement, and the cell's shape, can decide the sign of a change, and of a trend with the share.", "The learned potential slightly favours polar forms. Of the first 135 cells that were searched again from another seed, two ended lower, by 1 and 4 meV per formula unit. "], "doubts": ["Some of these results are doubtful; see the notes after them."], "the anatase phase's energy over the rutile one's, in meV per formula unit": {"r²SCAN+rVV10": 92.8, "PBEsol": 77.8, "LDA": 89.6, "HSE06": 88.6, "methods_agree_on_the_sign": "yes"}, "the α-PbO₂-type phase's energy over the rutile one's, in meV per formula unit": {"r²SCAN+rVV10": 177.7, "PBEsol": 166.5, "LDA": 178.4, "HSE06": 173.8, "methods_agree_on_the_sign": "yes"}, "changes": {"from": "rutile TiO₂, stress-free", "the anatase phase's energy over the rutile one's, in meV per formula unit": {"r²SCAN+rVV10": 97.1, "PBEsol": 140.6, "LDA": 124.2, "HSE06": 179.9, "methods_agree_on_the_sign": "yes"}, "the α-PbO₂-type phase's energy over the rutile one's, in meV per formula unit": {"r²SCAN+rVV10": 204.3, "PBEsol": 188.9, "LDA": 206.9, "HSE06": 180.0, "methods_agree_on_the_sign": "yes"}}, "each_phase_in_r²SCAN+rVV10": {"rutile": {"space_group": "C2", "a_b_c_A": [4.549, 4.533, 3.366], "volume_per_formula_unit_A3": 33.69, "mean_bond_A_and_coordination": {"P": [1.534, 4.0], "Ti": [1.895, 4.9]}, "framework's_bonds": {"ideal": 66, "lost": 16, "new": 7}, "largest_shift_from_an_ideal_site_A": 1.85, "HSE06_gap_eV": 4.13}, "anatase": {"space_group": "P1", "a_b_c_A": [3.763, 3.503, 10.321], "volume_per_formula_unit_A3": 33.94, "mean_bond_A_and_coordination": {"Ti": [1.916, 5.2], "P": [1.534, 4.0]}, "framework's_bonds": {"ideal": 66, "lost": 11, "new": 1}, "largest_shift_from_an_ideal_site_A": 1.81, "HSE06_gap_eV": 4.28}, "α-PbO₂-type": {"space_group": "P1", "a_b_c_A": [4.592, 6.086, 4.867], "volume_per_formula_unit_A3": 33.37, "mean_bond_A_and_coordination": {"Ti": [1.895, 4.7], "P": [1.539, 4.0]}, "framework's_bonds": {"ideal": 66, "lost": 12, "new": 0}, "largest_shift_from_an_ideal_site_A": 1.22, "HSE06_gap_eV": 4.36}}, "notes_on_the_results": {"doubts": ["The rutile cell is partly rebuilt, since its framework has 7 bonds that the ideal phase lacks.", "The anatase cell is partly rebuilt, since its framework has 1 bond that the ideal phase lacks.", "The α-PbO₂-type cell ends in another form in PBEsol than in r²SCAN+rVV10 and the LDA, so their values are for different structures, in which some distances differ by about 0.7 Å or more, even at one volume.", "From some starts the learned potential relaxed the α-PbO₂-type cell into another structure, which it put about 100 meV per formula unit lower, so that cell is probably only metastable.", "The α-PbO₂-type cell is partly rebuilt, since in PBEsol its framework has 2 bonds that the ideal phase lacks.", "HSE06's energy for the α-PbO₂-type cell isn't for the form that r²SCAN+rVV10 kept, but for another of that functional's relaxed forms, which HSE06 puts 13 meV per formula unit lower."]}, "run_times": ["a search with the learned potential PET-MAD, 3 runs (35 atoms): 486 to 570 s each on 16 vCPUs (AMD EPYC, Intel Xeon).", "a search with the learned potential PET-MAD, 3 runs (35 atoms): 420 to 1,101 s each on 32 vCPUs (AMD EPYC, Intel Xeon).", "PBEsol relaxation in VASP, 11 runs (35 atoms): 142 to 749 s each on 32 vCPUs (AMD EPYC, Intel Xeon).", "PBEsol forces on displaced atoms in VASP, 22 runs (35 atoms): 1,084 to 2,250 s each on 32 vCPUs (AMD EPYC).", "r²SCAN+rVV10 relaxation in VASP, 8 runs (35 atoms): 497 to 1,228 s each on 32 vCPUs (AMD EPYC, Intel Xeon).", "PBEsol permittivity and Born charges by perturbation theory in VASP, 3 runs (35 atoms): 875 to 1,448 s each on 32 vCPUs (AMD EPYC, Intel Xeon).", "r²SCAN+rVV10 forces on displaced atoms in VASP, 18 runs (35 atoms): 453 to 2,488 s each on 32 vCPUs (AMD EPYC, Intel Xeon).", "LDA relaxation in VASP, 5 runs (35 atoms): 326 to 800 s each on 32 vCPUs (AMD EPYC, Intel Xeon).", "LDA forces on displaced atoms in VASP, 10 runs (35 atoms): 134 to 1,721 s each on 32 vCPUs (AMD EPYC, Intel Xeon).", "r²SCAN+rVV10 relaxation under constant forces in VASP, 2 runs (35 atoms): 672 to 1,308 s each on 32 vCPUs (AMD EPYC).", "r²SCAN+rVV10 levels on a fine mesh in VASP (35 atoms): 459 s on 32 vCPUs (Intel Xeon).", "PBEsol relaxation under constant forces in VASP (35 atoms): 259 s on 32 vCPUs (AMD EPYC).", "PBEsol levels on a fine mesh in VASP, 5 runs (35 atoms): 241 to 545 s each on 32 vCPUs (AMD EPYC, Intel Xeon).", "LDA permittivity and Born charges by perturbation theory in VASP (35 atoms): 1,349 s on 32 vCPUs (AMD EPYC).", "LDA relaxation under constant forces in VASP (35 atoms): 116 s on 32 vCPUs (AMD EPYC).", "LDA levels on a fine mesh in VASP (35 atoms): 511 s on 32 vCPUs (AMD EPYC).", "HSE06 single point in VASP, 4 runs (35 atoms): 639 to 1,783 s each on 32 vCPUs (AMD EPYC, Intel Xeon).", "dielectric-dependent hybrid single point in VASP (35 atoms): 986 s on 32 vCPUs (Intel Xeon).", "a relaxation with the learned potential PET-MAD (35 atoms): 77 s on 8 vCPUs (Intel Xeon)."]}